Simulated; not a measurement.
{"formula": "La2Mg4CoCu", "space_group": "Amm2", "property": "surface energy and work function", "of": {"face": "(0 0 1)", "terminations": ["La, with La at 0.92 Å and 2 Mg at 1.99 Å beneath it as cut", "2 Mg, with Cu at 0.72 Å beneath it as cut"]}, "method": {"name": "r²SCAN on a slab", "program": "dft", "known_error": "In our r²SCAN tests on four faces of Fe and Ni, work functions were 0.25 to 1.0 eV too low, and Fe's mean surface energy matched measurement; other magnets' are untested."}, "notes": ["The slab was started in the crystal's magnetic order, and no other was tried at the face.", "The surface stress is rough: in our test on one face of a metal, it went from 0.8 to 1.9 N/m with the mesh and the thickness.", "The moments are sizes, for each element's outermost atoms, however deep those lie. Each is within a sphere whose radius is about 0.4 of its atom's shortest bond, so a change in that bond at the face changes the value by that alone.", "The cut breaks 27.5 La–Mg (3.44 to 3.52 Å), 5.5 Mg–Mg (3.33 Å) and 2.8 La–Cu (2.88 Å) bonds per nm², for the two new faces together.", "The slab's two sides differ, so its energy and stress are their means, and any pair of numbers is in the order of the terminations.", "The slab is bare and stoichiometric. A learned potential (PET-OMat) chose its cut and starting positions, from which r²SCAN relaxed it, with its middle held. A reconstruction may have been missed, and no other thickness was tried.", "The remaining notes are on the crystal's structure and ground state.", "r²SCAN puts the magnetic metals Cr, Fe and Co too low in energy beside many of their compounds, so one that has been made can seem unstable, most of all where that element is among its competing phases."], "caution": "The crystal's structure or ground state is in some doubt; see the notes after the results.", "structure": {"cell": {"a": 8.03, "b": 4.525, "c": 10.111}, "sites": [["La", "2a", 0, 0, 0], ["La", "2b", 0.5, 0, 0.0912], ["Mg", "4c", 0.1925, 0, 0.6964], ["Mg", "4c", 0.2983, 0, 0.3784], ["Co", "2a", 0, 0, 0.2247], ["Cu", "2b", 0.5, 0, 0.8067]], "relaxed_in": "r²SCAN", "starting_structure": "a calculated one from the Open Quantum Materials Database", "slab": {"atoms": 48, "thickness_A": 15.2, "surface_cell": {"a": 9.05, "b": 9.22, "gamma": 60.6}}}, "values": {"mean_surface_energy_J_per_m2": 0.88, "work_function_eV": [2.72, 3.03], "mean_tensile_surface_stress_averaged_over_directions_N_per_m": 0.8, "outer_atoms_move_out_from_slab_middle_A": [{"La": -0.07}, {"Mg": -0.09}], "moment_within_spheres_of_topmost_atoms_μB": [{"Co": 0.01}, {"Co": 0.48}], "their_moment_within_spheres_in_the_crystal_μB": [{"Co": 0.6}, {"Co": 0.6}]}, "ground_state": {"method": "r²SCAN", "program": "dft", "energy_above_hull_meV_per_atom": 53, "magnetic_order": "antiferromagnetic"}, "notes_on_the_results": {"notes": ["Another cut of this face gives 0.9 J/m², as the mean of its two sides.", "The remaining notes are on the crystal's structure and ground state.", "Only some starts reach its moments, and DFT often gives such a metal moments that the real one lacks, so this one's may not be real."]}, "run_times": {"this_property": ["The learned potential PET-OMat, first guess at the structure, which DFT may not use (16 atoms): 7 s on 4 vCPUs (AMD EPYC).", "The learned potential PET-OMat, screening and relaxations of candidate slabs, 3 runs (at most 96 atoms): from 1.9 min (1 face) to 4.8 min (12 faces) on 16 vCPUs (AMD EPYC), summing to 8.6 min.", "r²SCAN relaxation in a fixed cell, 5 runs (spin-polarised, cell with vacuum): from 2.7 min to 23 min (both of those: 48 atoms, 16 k-points, 5 steps) on 16 vCPUs, summing to 67 min.", "r²SCAN relaxation in a fixed cell, 2 runs (96 atoms, spin-polarised, cell with vacuum): 23 min (8 k-points, 6 steps) and 32 min (12 k-points, 5 steps) on 32 vCPUs (Intel Xeon).", "r²SCAN single point, 8 runs (spin-polarised): from 79 s (16 atoms, 468 k-points) to 16 min (32 atoms, 70 k-points, cell with vacuum) on 16 vCPUs, summing to 72 min.", "r²SCAN single point, 2 runs (96 atoms, spin-polarised, cell with vacuum): 33 min (18 k-points) and 68 min (24 k-points) on 32 vCPUs (Intel Xeon).", "Together these used 122 vCPU-hours.", "These runs were for 5 cuts of its faces together."]}}